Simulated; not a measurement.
{"formula": "YRh2", "space_group": "P6_3/mmc", "property": "relaxed structure and formation energy", "method": {"name": "r²SCAN", "program": "dft", "known_error": "On alloys and other crystals with few anions or none in our tests, it missed measured formation enthalpies by 0.05 eV per atom and volumes by 1.5% on average. Its competing phases and elements may have used any of our builds. Put on one zero, their energies agreed within 0.13 meV per atom in nine of ten, but about one magnetic run in fifty ended in another state."}, "notes": ["A learned potential took the relaxation's first steps, and DFT finished it. No distortion of lower symmetry was looked for, except any that an order of spins or orbitals brings, so the crystal may be unstable against one.", "The hull is built from a list of measured and predicted phases of these elements, in the same method. Most of those were relaxed by a learned potential and then loosely by DFT, which in a few left the potential's cell as it was.", "In our tests the cohesive energies of 22 transition metals missed by 0.4 eV per atom on average, and a compound carries its elements' errors in proportion.", "The states at the Fermi level are averaged over about 0.1 eV.", "A label such as Rh1 counts that element's sites, in the structure's order.", "The formation energy is relative to hcp Y (ferromagnetic in r²SCAN, unlike the real metal; the moments lower that metal by about 40 meV per Y atom) and fcc Rh."], "values": {"formation_energy_eV_per_atom": -0.74, "energy_above_hull_meV_per_atom": 35, "cohesive_energy_eV_per_atom": 5.74, "band_gap_eV": 0.0, "states_at_fermi_level_per_eV_per_atom": 0.6, "unenhanced_sommerfeld_coefficient_mJ_per_K2_per_mol_of_atoms": 1.41, "density_g_per_cm3": 9.27, "volume_Å3_per_atom": 17.6, "magnetic_order": "none", "dimensions_of_bonding": 3, "is_polar": false, "nearest_neighbours_Å": {"Rh–Rh": 2.62, "Y–Rh": 3.09}, "neighbours": {"Y": "12 Rh (6 at 3.09, 3 at 3.11 and 3 at 3.14 Å) and 4 Y (1 at 3.18 and 3 at 3.27 Å)", "Rh1": "6 Rh at 2.67 Å and 6 Y at 3.11 Å [icosahedron]", "Rh2": "6 Rh (2 at 2.62, 2 at 2.67 and 2 at 2.68 Å) and 6 Y (4 at 3.09 and 2 at 3.14 Å) [icosahedron]"}, "lowest_mixture_of_other_formulas": [{"formula": "YRh3", "space_group": "P6_3/mmc", "share_of_atoms": 0.667, "formation_energy_eV_per_atom": -0.598, "structure_is_from": "the Materials Project"}, {"formula": "YRh", "space_group": "Pm-3m", "share_of_atoms": 0.333, "formation_energy_eV_per_atom": -0.874, "structure_is_from": "the Materials Project"}], "energy_above_that_mixture_meV_per_atom": -49}, "measured": ["Measured on YRh2 (Fd-3m): formation enthalpy -196 kJ/mol (by direct-synthesis calorimetry).", "Measured on YRh2 (Fd-3m): formation enthalpy -196.2 kJ/mol (powder, direct synthesis calorimetry at 1473 K).", "Measured on YRh2 (Fd-3m): volume 17.49 Å³/atom (diffraction).", "Measured on YRh2 (Fd-3m): volume 17.29 Å³/atom (diffraction)."], "structure": {"cell": {"a": 5.299, "c": 8.684}, "sites": [["Y", "4f", "1/3", "2/3", 0.0669], ["Rh", "2a", 0, 0, 0], ["Rh", "6h", 0.8315, 0.663, 0.25]], "relaxed_in": "r²SCAN", "before_relaxation": {"source": "a calculated one from the Alexandria database", "space_group": "P6_3/mmc", "cell": {"a": 5.342, "c": 8.747}, "sites": [["Y", "4f", "1/3", "2/3", 0.0666], ["Rh", "2a", 0, 0, 0], ["Rh", "6h", 0.8313, 0.6626, 0.25]]}}, "notes_on_the_results": {"notes": ["The crystal lies 35 meV per atom above another structure of this formula, a measured one (COD 1537870) in space group Fd-3m. That structure has a formation energy of −0.774 eV per atom and 17.6 Å³ per atom, and is listed with 6 atoms in its primitive cell. On its own mesh of k-points, that structure's gap is zero in r²SCAN.", "No lower state came from starting with parallel or opposed spins."]}, "run_times": {"relaxation_and_ground_state": ["The learned potential PET-MAD, first guess at the structure, which DFT may not use (12 atoms): 8 s on 4 vCPUs (AMD EPYC).", "r²SCAN single point, 10 runs (12 atoms): from 10 s (196 k-points, light settings) to 31 s (196 k-points, spin-polarised, light settings) on 4 vCPUs (Intel Xeon), summing to 3.2 min.", "r²SCAN single point, 3 runs (spin-polarised, light settings): from 25 s to 27 s (both of those: 24 atoms, 96 k-points) on 16 vCPUs (Intel Xeon), summing to 78 s.", "r²SCAN relaxation (12 atoms, 245 k-points, 5 steps): 8 s on 16 vCPUs (Intel Xeon).", "r²SCAN single point with band energies (12 atoms, 320 k-points, bands at 112 k-points): 14 s on 16 vCPUs (Intel Xeon).", "Together these used 40 vCPU-minutes."]}}